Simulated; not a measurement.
{"formula": "LaYZn2As2O2", "space_group": "P4mm", "property": "spin–orbit splittings at the band edges", "method": {"name": "r²SCAN with spin–orbit coupling", "program": "dft", "known_error": "In our tests on 11 semiconductors with no atom heavier than tellurium, r²SCAN's split-off energies were typically 5% under the measured ones (in Carrier and Wei, arXiv:cond-mat/0403409), while its gaps are usually too narrow, and its spin splittings have had only one test against measurement (Sakano et al., arXiv:1205.3005)."}, "notes": ["The bands, and so the gap, were made self-consistent with spin–orbit coupling, with no atom moved.", "The remaining notes are on the crystal's structure and ground state.", "The gap in r²SCAN is typically 20 to 30% too narrow, by our tests."], "caution": "Some of these results are doubtful; see the notes after them.", "values": {"r²SCAN_gap_without_the_coupling_eV": 1.14, "r²SCAN_gap_with_the_coupling_eV": 1.05, "valence_top_at": "Γ", "conduction_bottom_at": "Γ", "valence_spin_splitting_meV": 0, "valence_spin_splitting_coefficient_α_eV_Å": "under 0.05", "conduction_spin_splitting_meV": 0, "conduction_spin_splitting_coefficient_α_eV_Å": "under 0.05"}, "structure": {"cell": {"a": 4.014, "c": 9.005}, "sites": [["La", "1a", 0, 0, 0], ["Y", "1b", 0.5, 0.5, 0.2555], ["Zn", "2c", 0.5, 0, 0.6294], ["As", "1a", 0, 0, 0.456], ["As", "1b", 0.5, 0.5, 0.8042], ["O", "2c", 0.5, 0, 0.1415]], "relaxed_in": "r²SCAN", "starting_structure": "a calculated one from the Open Quantum Materials Database"}, "ground_state": {"method": "r²SCAN", "program": "dft", "energy_above_hull_meV_per_atom": 10, "magnetic_order": "none"}, "notes_on_the_results": {"notes": ["Without the coupling, the valence edge at Γ has three levels within 485 meV. With it, the second pair of levels there lies 161 meV lower than the first, and the third 620 meV lower. The closest fit to one threefold level has a split-off energy of 285 meV. That doesn't count as a value, since levels so far apart may be unrelated, and fit by chance.", "Without the coupling, the conduction edge isn't a threefold level that lies clear of the other bands, so it gets no split-off energy.", "Spins at the valence edge: the band's two branches lie within 1 meV of each other. Near Γ they have no splitting that is linear in k, or one with a coefficient under 0.05 eV Å. The fit gives about 0.005, which is too small to be resolved here.", "Spins at the conduction edge: the band's two branches lie within 1 meV of each other. Near Γ they have no splitting that is linear in k, or one with a coefficient under 0.05 eV Å."]}, "run_times": {"this_property": ["r²SCAN+SOC single point with band energies (8 atoms, 64 k-points, with a search for the band edges over many further k-points): 25 s on 16 vCPUs (AMD EPYC)."]}}